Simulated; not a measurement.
{"formula": "C7H5NO4", "space_group": "P-1", "property": "effective masses", "method": {"name": "r²SCAN+rVV10 without spin–orbit coupling or phonons, as the bare bands' conductivity masses, averaged over each edge's carriers at 300 K", "program": "The DFT code and BoltzTraP2 26.3.1"}, "notes": ["A carrier's mass is the harmonic mean over directions.", "The distance to the next band is the least at one k-point, among the states within 0.1 eV of the edge.", "Coordinates of k are in the reciprocal axes of the conventional cell.", "The remaining notes are on the crystal's structure and ground state.", "In a crystal of molecules, the gap in r²SCAN+rVV10 was typically 35 to 45% narrower than by G₀W₀ in our tests."], "caution": "Some of these results are doubtful; see the notes after them.", "values": {"electron_mass_mₑ": 3.6, "electron_masses_by_direction_mₑ": {"at 19° from [1−11]": 2.2, "at 10° from [110]": 3.9, "at 19° from [10−1]": 8.5}, "electron_density_of_states_mass_mₑ": 3.4, "effective_density_of_conduction_states_at_300_K_per_cm3": 1.6e+20, "conduction_bottom_at": "Γ", "distance_to_the_next_conduction_band_eV": 0.03, "hole_mass_mₑ": 3.5, "hole_masses_by_direction_mₑ": {"at 22° from a": 1.9, "at 5° from [10−1]": 3.8, "at 9° from the normal to the ac plane": 20}, "hole_density_of_states_mass_mₑ": 5.2, "effective_density_of_valence_states_at_300_K_per_cm3": 3e+20, "valence_top_at": "near k = (0.55, 0.34, 0.05)", "distance_to_the_next_valence_band_eV": 0.02}, "structure": {"cell": {"a": 4.918, "b": 7.378, "c": 10.195, "alpha": 68.28, "beta": 78.6, "gamma": 70.69}, "sites": [["C", "2i", 0.0093, 0.0688, 0.3113], ["C", "2i", 0.021, 0.3467, 0.8828], ["C", "2i", 0.0287, 0.2126, 0.8037], ["C", "2i", 0.1689, 0.7341, 0.2952], ["C", "2i", 0.1952, 0.8724, 0.3502], ["C", "2i", 0.198, 0.8764, 0.7818], ["C", "2i", 0.2132, 0.015, 0.8405], ["H", "2i", 0.0261, 0.1784, 0.3541], ["H", "2i", 0.2261, 0.3853, 0.0066], ["H", "2i", 0.3459, 0.7245, 0.8108], ["H", "2i", 0.3535, 0.824, 0.4256], ["H", "2i", 0.3647, 0.9697, 0.9185], ["O", "2i", 0.1958, 0.514, 0.1062], ["O", "2i", 0.2265, 0.3893, 0.4016], ["O", "2i", 0.2554, 0.297, 0.9462], ["O", "2i", 0.3952, 0.5027, 0.6423], ["N", "2i", 0.3466, 0.524, 0.3537]], "relaxed_in": "r²SCAN+rVV10", "starting_structure": "a measured one from the Crystallography Open Database"}, "ground_state": {"method": "r²SCAN+rVV10", "program": "dft", "energy_above_hull_meV_per_atom": 396, "magnetic_order": "none"}, "notes_on_the_results": {"notes": ["HSE06 puts the valence top at zone-boundary point k = (0.5, 0, 0), so the holes' masses may differ from these."], "on_the_method": {"known_error": "We have no test on crystals of molecules or on bands as narrow as its electrons' and holes', whose masses depend strongly on the functional, and whose real carriers often hop as small polarons."}}, "run_times": {"this_property": ["r²SCAN+rVV10 single point with band energies, 6 runs (34 atoms, 30 k-points): from 5 s (bands at 1 k-point) to 21 s (bands at 320 k-points) on 16 vCPUs (AMD EPYC), summing to 84 s.", "BoltzTraP2, band interpolation and Boltzmann transport (34 atoms, 6 bands, 614 irreducible k-points): 15 s on 4 vCPUs (AMD EPYC).", "Together these used 23 vCPU-minutes."]}}